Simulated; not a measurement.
{"formula": "LiPbCeSe3", "space_group": "P2_1/m", "property": "electric field gradients and quadrupole couplings", "method": {"name": "r²SCAN+rVV10", "program": "dft", "known_error": "In our tests on 74 crystals, none a known magnet or with a U, 83 quadrupole couplings lay typically 10% from the measured ones, but small ones can be far off, and in four salts with nearly degenerate d orbitals Fe's Mössbauer splittings were mostly 1.6 to 3 times too large."}, "notes": ["The gradients are for atoms at rest. Vzz is the tensor's principal value of largest size. A coupling is the size of eQVzz/h, for the isotope's tabulated quadrupole moment Q (Stone, IAEA, INDC(NDS)-0833, 2021). A site's number counts its element's sites in the structure's order.", "Spin–orbit coupling is left out, which can move the gradients at and beside Pb and Ce. In our tests it moved some heavy elements' by next to nothing, and Bi's in Bi₂Se₃ by over half.", "We haven't compared a gradient at Pb with measurement, so the known error doesn't cover it.", "The gradients are those of the magnetic state, whose order, uneven filling of the orbitals or slight distortion can give a site a gradient or an asymmetry that the structure's symmetry forbids. Where it makes a site's atoms differ, the largest is given. An NQR line leaves out the hyperfine field of that order, which would split it.", "The remaining notes are on the crystal's structure and ground state.", "r²SCAN leaves the 4f electron of trivalent Ce at the Fermi level, which can make an insulator a metal. A partly filled 4f shell has several states in r²SCAN, and a calculation can end in one that is up to 0.1 eV per atom above the lowest.", "r²SCAN+rVV10 can choose the wrong magnetic order, or give one to a crystal that really has none."], "caution": "Some of these results are doubtful; see the notes after them.", "structure": {"cell": {"a": 8.851, "b": 4.085, "c": 9.038, "beta": 101.18}, "sites": [["Li", "2e", 0.0919, 0.25, 0.0893], ["Pb", "2e", 0.6558, 0.25, 0.6697], ["Ce", "2e", 0.1684, 0.25, 0.7209], ["Se", "2e", 0.0941, 0.25, 0.3719], ["Se", "2e", 0.599, 0.25, 0.3375], ["Se", "2e", 0.8011, 0.25, 0.0214]], "relaxed_in": "r²SCAN+rVV10", "starting_structure": "a calculated one from the Alexandria database"}, "values": {"sites": {"Li": {"Vzz_1e21_V_per_m2": 0.048, "asymmetry": 0.69, "Vzz_axis": "at 53° to its shortest bond (to Se)", "isotope": "7Li", "quadrupole_coupling_size_MHz": 0.046, "highest_NQR_line_MHz": 0.025}, "Pb": {"Vzz_1e21_V_per_m2": -11.6, "asymmetry": 0.03}, "Ce": {"Vzz_1e21_V_per_m2": null}, "Se1": {"Vzz_1e21_V_per_m2": -7.31, "asymmetry": 0.89}, "Se2": {"Vzz_1e21_V_per_m2": 3.46, "asymmetry": 0.17}, "Se3": {"Vzz_1e21_V_per_m2": 5.62, "asymmetry": 0.92}}}, "ground_state": {"method": "r²SCAN+rVV10", "program": "dft", "energy_above_hull_meV_per_atom": 65, "magnetic_order": "antiferromagnetic", "kind_of_order_is_decided_in_this_method": false}, "notes_on_the_results": {"notes": ["In 10²¹ V/m², Vzz comes out as −5.27 (asymmetry 0.83) at Ce. That isn't given as a value, since the f shell may be partly filled, and this calculation can't be relied on for which of its orbitals are filled.", "Where the asymmetry is near 1, Vzz's sign and axis say little.", "The remaining notes are on the crystal's structure and ground state.", "The magnetic order is undecided, since the states that were compared may fill their orbitals differently.", "In its magnetic order, a distortion shifts atoms by up to 0.02 Å, which is averaged out in the structure that is given.", "Beside the open 4f shell of trivalent Ce, the gap in r²SCAN+rVV10 usually opens at the 4f levels, and one of this size was typically a third of HSE06's in our tests."]}, "run_times": {"this_property": ["r²SCAN+rVV10 single point with electric field gradients (24 atoms, 64 k-points, spin-polarised): 20 min on 16 vCPUs (Intel Xeon)."]}}